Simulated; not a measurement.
{"formula": "MgAl2O4", "space_group": "R3m", "property": "Bader charges", "method": {"name": "r²SCAN, with Bader's analysis of the density", "program": "our DFT code", "known_error": "In our tests on over 100 crystals, our DFT code's and VASP's mean charges of an element differed by 0.01 e in the median, and by about 0.3 e at most, in perchlorates, where our DFT code's match a calculation with all the electrons."}, "notes": ["A Bader charge is not an oxidation state: in a salt it's usually smaller, and in an alloy it also counts how the atoms share the space.", "Our own script averages the atoms' charges, and gives any maximum of the density on a bond between two like atoms of a non-metal or metalloid to those atoms.", "The remaining notes are on the crystal's structure and ground state.", "The gap in r²SCAN is typically 20 to 30% too narrow, by our tests."], "values": {"mean_charges_e": {"Mg": 1.74, "Al": 2.58, "O": -1.73}, "mean_basin_volumes_Å3": {"Mg": 4.7, "Al": 3.3, "O": 13.6}}, "structure": {"cell": {"a": 5.701, "c": 56.127}, "sites": [["Mg", "3a", 0, 0, 0], ["Mg", "3a", 0, 0, 0.0605], ["Mg", "3a", 0, 0, 0.1549], ["Mg", "3a", 0, 0, 0.3114], ["Mg", "3a", 0, 0, 0.4046], ["Mg", "3a", 0, 0, 0.561], ["Mg", "3a", 0, 0, 0.8106], ["Mg", "3a", 0, 0, 0.9051], ["Al", "3a", 0, 0, 0.2496], ["Al", "3a", 0, 0, 0.5002], ["Al", "3a", 0, 0, 0.656], ["Al", "3a", 0, 0, 0.7504], ["Al", "9b", 0.1623, 0.8377, 0.1138], ["Al", "9b", 0.1621, 0.8379, 0.8639], ["Al", "9b", 0.1639, 0.8361, 0.3637], ["Al", "9b", 0.1642, 0.8358, 0.6142], ["O", "3a", 0, 0, 0.0953], ["O", "3a", 0, 0, 0.2165], ["O", "3a", 0, 0, 0.3453], ["O", "3a", 0, 0, 0.4669], ["O", "3a", 0, 0, 0.5961], ["O", "3a", 0, 0, 0.7176], ["O", "3a", 0, 0, 0.8454], ["O", "3a", 0, 0, 0.9637], ["O", "9b", 0.1463, 0.8537, 0.6774], ["O", "9b", 0.1604, 0.8396, 0.1782], ["O", "9b", 0.1597, 0.8403, 0.4282], ["O", "9b", 0.1634, 0.8366, 0.9281], ["O", "9b", 0.1793, 0.8207, 0.048], ["O", "9b", 0.1803, 0.8197, 0.5487], ["O", "9b", 0.1804, 0.8196, 0.7985], ["O", "9b", 0.1857, 0.8143, 0.3003]], "relaxed_in": "r²SCAN", "starting_structure": "a calculated one from the Materials Project"}, "ground_state": {"method": "r²SCAN", "program": "our DFT code", "energy_above_hull_meV_per_atom": 31, "magnetic_order": "none"}, "notes_on_the_results": {"notes": ["The remaining notes are on the crystal's structure and ground state.", "The crystal lies 31 meV per atom above another structure of this formula, a measured one (COD 9005807) in space group Fd-3m."]}, "run_times": {"this_property": ["Our DFT code, r²SCAN single point with Bader charges (56 atoms, 100 k-points): 37 s on 16 vCPUs (Intel Xeon)."]}}